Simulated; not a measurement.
{"formula": "MoIr3", "space_group": "P6_3/mmc", "property": "phonon-limited electrical resistivity", "method": {"name": "Harmonic phonons and their coupling to the electrons by linear response in r²SCAN, without spin–orbit coupling, and then the Boltzmann equation, whose result our own script scales to the converged plasma energy", "program": "dft", "known_error": "In our tests it gave 0.35 to 1.6 times the measured resistivities of 37 compounds, and typically 0.85 times."}, "notes": ["The mesh of phonons stands for a supercell 11 Å wide. The electrons' smearing of 0.4 eV, with which the phonons were calculated, can hide a weak charge-density wave. For the sums over the Fermi surface, the phonons and their coupling were interpolated onto a much denser mesh.", "The resistivity that is given without an axis is the inverse of the conductivity's mean over directions, the mean free path is a mean too, and the plasma energy a root mean square.", "Spin–orbit coupling is left out, which may matter with Ir.", "In our tests on 20 superconductors, λ in r²SCAN was typically 1.5 times the value inferred from experiment."], "structure": {"cell": {"a": 5.502, "c": 4.387}, "sites": [["Mo", "2c", "1/3", "2/3", 0.25], ["Ir", "6h", 0.8336, 0.6672, 0.25]], "relaxed_in": "r²SCAN", "starting_structure": "a measured one from the Crystallography Open Database"}, "values": {"resistivity_300K_microohm_cm": 15, "resistivity_by_axis_300K_microohm_cm": {"a": 15, "c": 15}, "resistivity_rise_300K_percent_per_K": 0.37, "resistivity_77K_microohm_cm": 2.1, "resistivity_of_8nm_wire_along_best_of_three_axes_300K_microohm_cm": 22, "current_weighted_mean_free_path_300K_nm": 7.3, "drude_lifetime_300K_fs": 11, "electronic_thermal_conductivity_by_wiedemann_franz_300K_W_per_m_K": 50, "plasma_energy_eV": 5.6, "plasma_energy_by_axis_eV": {"a": 5.5, "c": 5.7}, "root_mean_square_fermi_speed_1e6_m_per_s": 0.55, "states_of_both_spins_at_fermi_level_per_eV_per_atom": 0.57, "electron_phonon_coupling_lambda": 0.4, "transport_electron_phonon_coupling": 0.41, "phonon_energy_below_which_half_of_the_transport_coupling_lies_meV": 19, "phonon_energy_below_which_half_of_the_resistivity_at_77K_lies_meV": 18}, "ground_state": {"method": "r²SCAN", "program": "dft", "energy_above_hull_meV_per_atom": 0, "magnetic_order": "none"}, "notes_on_the_results": {"notes": ["In μΩ cm, the resistivity is 1207 times the transport coupling, λ_tr, over the square of the plasma energy in eV, times 0.95 for how fully 300 K excites the phonons, and times 0.97 for the rest: the current favours the states that scatter least, and the bands change within kT of the Fermi level. The rise with temperature and the value at 77 K are by Ziman's formula, which at 77 K lay 10 to 80% above the full Boltzmann equation in our tests.", "The wire is a square one along c, the best of three directions at right angles, whose walls scatter every electron diffusely. Wires in other directions may differ: in our two tests on cubic metals, they gave up to 7% more in NiAl, and about twice as much in ReO₃.", "The mean free path isn't scaled to the converged plasma energy, and its convergence with the mesh for the Fermi surface wasn't checked. With an eighth of the points on the mesh for the Fermi surface, the resistivity comes out 4% higher, and changes by up to 5% along single directions, and the wire's differs by 4%. The full mesh's density of states is within 3% of the converged one. The phonons' own mesh wasn't refined. At q = (0, 0, 0.5) and q = (0.5, 0, 0.5) in the reciprocal axes of the cell that is given, where a distortion would double the primitive cell, the phonons are merely interpolated, so an instability there could be missed."]}, "run_times": {"this_property": ["r²SCAN single point, 2 runs (8 atoms): 7 s (96 k-points) and 8 s (891 k-points) on 4 vCPUs (Intel Xeon).", "r²SCAN relaxation (8 atoms, 441 k-points, 4 steps): 16 s on 4 vCPUs (Intel Xeon Platinum 8488C).", "r²SCAN DFPT electron–phonon coupling with its ground state, Boltzmann resistivity and Eliashberg equations (8 atoms, 324 k-points, 12-point q-mesh, 6,144-point fine k- and q-mesh): 12 min on 60 vCPUs (AMD EPYC).", "Together these used 12 vCPU-hours."]}}